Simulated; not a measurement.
{"formula": "Rb2MgU2S6", "space_group": "C2/m", "property": "relaxed structure and formation energy", "method": {"name": "r²SCAN+rVV10", "program": "dft", "known_error": "On compounds of Pa to Cm in our tests, with or without rVV10, it missed over 50 measured formation enthalpies by 0.07 to 0.08 eV per atom and 147 volumes by 2.2% on average. Its competing phases and elements may have used any of our builds. Put on one zero, their energies agreed within 0.13 meV per atom in nine of ten, but about one magnetic run in fifty ended in another state."}, "notes": ["A learned potential took the relaxation's first steps, and DFT finished it. No distortion of lower symmetry was looked for, except any that an order of spins or orbitals brings, so the crystal may be unstable against one.", "The values with spin–orbit coupling rest on a further run, with no atom moved and the spins started along c. All the others leave it out. With Pa to Cm we haven't tested the coupling's effect on the formation energy against measurement, and it can differ much between functionals and between programs.", "The hull is built from a list of measured and predicted phases of these elements, in the same method. Most of those were relaxed by a learned potential and then loosely by DFT, which in a few left the potential's cell as it was.", "In our tests the cohesive energies of Th to Cm missed by up to 1 eV per atom.", "A label such as S1 counts that element's sites, in the structure's order.", "The formation energy is relative to bcc Rb, hcp Mg, α-U and orthorhombic S₈.", "Our list of phases has no other structure of this formula, so none was compared.", "A partly filled 5f shell has several states in r²SCAN, and a calculation can end in one that is up to 0.1 eV per atom above the lowest, with another gap and another ranking of the magnetic orders.", "The moments on uranium are the spins alone, without the orbital moment, which opposes the spin and is usually as large or larger. The real moments on uranium, and their order, may be quite different, or they may vanish.", "Uranium has no stable isotope, so this crystal is radioactive.", "r²SCAN+rVV10 can give a metal moments that are too large, or that the real one lacks, and can choose the wrong order."], "caution": "Some of these results are doubtful; see the notes after them.", "values": {"formation_energy_eV_per_atom": -1.714, "energy_above_hull_meV_per_atom": 26, "cohesive_energy_eV_per_atom": 4.8, "band_gap_eV": 0.0, "states_at_fermi_level_per_eV_per_atom": 0.2, "unenhanced_sommerfeld_coefficient_mJ_per_K2_per_mol_of_atoms": 0.47, "density_g_per_cm3": 4.56, "volume_Å3_per_atom": 28.6, "magnetic_order": "ferromagnetic", "kind_of_order_is_decided_in_this_method": false, "net_moment_μB_per_formula_unit": 4.0, "formation_energy_with_spin_orbit_eV_per_atom": -1.72, "band_gap_with_spin_orbit_eV": 0.0, "states_at_fermi_level_with_spin_orbit_per_eV_per_atom": 0.22, "dimensions_of_bonding": 3, "is_polar": false, "nearest_neighbours_Å": {"Mg–S": 2.65, "U–S": 2.7, "Rb–S": 3.31}, "neighbours": {"Rb": "6 S (2 at 3.31, 2 at 3.32 and 2 at 3.35 Å)", "Mg": "6 S (2 at 2.65 and 4 at 2.71 Å) [MgS₆ octahedron, angles 86 to 94°]", "U": "6 S (4 at 2.70 and 2 at 2.71 Å) [US₆ octahedron, angles 85 to 95°]", "S1": "1 Mg at 2.65 Å, 2 U at 2.70 Å and 2 Rb at 3.32 Å", "S2": "2 U at 2.70 and 2.71 Å, 1 Mg at 2.71 Å and 2 Rb at 3.31 and 3.35 Å"}, "shortest_distances_of_other_pairs_Å": {"Rb–Rb": 3.88, "U–U": 3.93, "Mg–U": 3.95}, "lowest_mixture_of_other_formulas": [{"formula": "Rb2U2S5", "space_group": "Cmce", "share_of_atoms": 0.818, "formation_energy_eV_per_atom": -1.749, "structure_is_from": "Alexandria"}, {"formula": "MgS", "space_group": "Fm-3m", "share_of_atoms": 0.182, "formation_energy_eV_per_atom": -1.699, "structure_is_from": "the Materials Project"}], "energy_above_that_mixture_meV_per_atom": 26}, "structure": {"cell": {"a": 6.844, "b": 11.862, "c": 8.067, "beta": 106.15}, "sites": [["Rb", "4g", 0, 0.1636, 0], ["Mg", "2c", 0, 0, 0.5], ["U", "4h", 0, 0.3342, 0.5], ["S", "4i", 0.2669, 0, 0.3168], ["S", "8j", 0.2275, 0.1677, 0.6876]], "relaxed_in": "r²SCAN+rVV10", "before_relaxation": {"source": "a calculated one from the Alexandria database", "space_group": "C2/m", "cell": {"a": 6.853, "b": 11.904, "c": 8.176, "beta": 105.75}, "sites": [["Rb", "4g", 0, 0.1641, 0], ["Mg", "2c", 0, 0, 0.5], ["U", "4h", 0, 0.3342, 0.5], ["S", "4i", 0.2689, 0, 0.3182], ["S", "8j", 0.2263, 0.168, 0.6839]]}}, "notes_on_the_results": {"notes": ["The states at the Fermi level are averaged over about 0.1 eV. Its bands overlap so little that this average may be what gives it most of them, so they and the Sommerfeld coefficient are only rough.", "Through its 6 S, Mg shares edges with 6 U. Through its 6 S, U shares edges with 3 Mg and 3 U. That count leaves out Rb.", "The magnetic order is undecided, since the lowest states are too close to rank with confidence.", "Any gap is under 0.05 eV, as the valence and conduction bands touch or nearly do. r²SCAN puts the filled 5f levels of uranium too high and the empty ones too low, which can close a gap, and then makes its magnetic order unreliable.", "With spin–orbit coupling any gap is at most 0.04 eV.", "Its bands, in r²SCAN+rVV10, touch or overlap only slightly, and that functional can close a real gap."]}, "run_times": {"relaxation_and_ground_state": ["The learned potential PET-OMat, first guess at the structure, which DFT may not use (11 atoms): 6 s on 4 vCPUs (Intel Xeon).", "r²SCAN+rVV10 single point (11 atoms, 30 k-points, spin-polarised): 21 s on 4 vCPUs (Intel Xeon).", "r²SCAN+rVV10 single point, 22 runs: from 10 s (11 atoms, 180 k-points, spin-polarised, light settings) to 4.0 min (44 atoms, 96 k-points, spin-polarised) on 16 vCPUs, summing to 16 min.", "r²SCAN+rVV10 relaxation, 4 runs (spin-polarised): from 89 s (11 atoms, 144 k-points, 2 steps) to 33 min (44 atoms, 3×3×3 k-mesh, 6 steps) on 16 vCPUs (Intel Xeon), summing to 42 min.", "r²SCAN+rVV10 single point with band energies, 4 runs (11 atoms, 384 k-points, spin-polarised): from 26 s (bands at 48 k-points) to 51 s (bands at 15 k-points) on 16 vCPUs, summing to 2.4 min.", "r²SCAN+rVV10 single point with density of states (11 atoms, 80 k-points, 640-point k-mesh for the density of states, spin-polarised): 73 s on 16 vCPUs (Intel Xeon).", "r²SCAN+rVV10+SOC single point with density of states (11 atoms, 80 k-points, 640-point k-mesh for the density of states): 5.6 min on 16 vCPUs (Intel Xeon).", "r²SCAN+rVV10+SOC single point with band energies (11 atoms, 80 k-points, bands at 15 k-points): 39 s on 16 vCPUs (Intel Xeon).", "Together these used 18 vCPU-hours."]}}